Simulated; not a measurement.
{"formula": "DyBi2O4I", "space_group": "P4/mmm", "property": "band gap", "method": {"name": "HSE06, without phonons or spin–orbit coupling, but for the values that name the coupling", "program": "Our DFT code (and our DFT code for the ground state's spin–orbit coupling)", "known_error": "In our tests on 56 compounds of Tl, Pb or Bi, HSE06 without spin–orbit coupling missed the measured gap by 0.5 eV on average, and was usually too wide."}, "notes": ["Real 4f levels can lie within the gap, and absorb light below it.", "In our tests on 16 gaps under 4 eV, HSE06 with the coupling was 0.2 eV narrower than measured on average, and it can be 1 eV narrower in an ionic crystal.", "The remaining notes are on the crystal's structure and ground state.", "Dy is calculated as trivalent, with its 4f electrons held in the core, so their moment and levels are left out. Its PAW file is pslibrary's, regenerated with an added f projector that was set by agreement with VASP."], "values": {"band_gap_eV": 2.17, "gap_type": "indirect", "valence_top_at": "X", "conduction_bottom_at": "Γ", "least_direct_gap_eV": 2.67, "least_direct_gap_at": "Γ", "band_gap_with_spin_orbit_eV": 1.75, "least_direct_gap_with_spin_orbit_eV": 2.0}, "structure": {"cell": {"a": 3.907, "c": 9.677}, "sites": [["Dy", "1a", 0, 0, 0], ["Bi", "2h", 0.5, 0.5, 0.2543], ["O", "4i", 0, 0.5, 0.1414], ["I", "1b", 0, 0, 0.5]], "relaxed_in": "r²SCAN", "starting_structure": "a measured one from the Crystallography Open Database"}, "ground_state": {"method": "r²SCAN", "program": "Our DFT code, and our DFT code for spin–orbit coupling", "energy_above_hull_meV_per_atom": 0, "band_gap_eV": 1.76, "band_gap_with_spin_orbit_eV": 1.34, "magnetic_order_without_4f_moments": "none"}, "notes_on_the_results": {"notes": ["The gap with spin–orbit coupling is HSE06's, less the 0.42 eV that the coupling takes from the gap in r²SCAN on this structure. That is only an estimate. The least direct gap with it is estimated in the same way. HSE06 itself wasn't run with the coupling, which the build that ran it can't add with 4f electrons in the core.", "The remaining notes are on the crystal's structure and ground state.", "The earlier builds can't add it with PAW files that hold 4f electrons in the core. The two runs' gaps are 1.34 eV with the coupling and 1.76 eV without it, and the gap that is given adds that change to the ground state's own."]}, "run_times": {"this_property": ["Our DFT code, HSE06 single point with band energies (8 atoms, 64 k-points, bands at 1 k-point): 25 s on 16 vCPUs (Intel Xeon)."]}}